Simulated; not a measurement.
{"formula": "Rb3PbMg2Cl9", "space_group": "P-3m1", "property": "electric field gradients and quadrupole couplings", "method": {"name": "r²SCAN+rVV10", "program": "dft", "known_error": "In our tests on 74 crystals, 83 quadrupole couplings of various elements lay typically 10% from the measured ones, and within 25% four times in five, though small ones can be far off."}, "notes": ["The gradients are for atoms at rest. Vzz is the tensor's principal value of largest size. A coupling is the size of eQVzz/h, for the isotope's tabulated quadrupole moment Q (Stone, IAEA, INDC(NDS)-0833, 2021). A site's number counts its element's sites in the structure's order.", "Spin–orbit coupling is left out, which can move the gradients at and beside Pb. In our tests it moved some heavy elements' by next to nothing, and Bi's in Bi₂Se₃ by over half.", "We haven't compared a gradient at Pb with measurement, so the known error doesn't cover it.", "The remaining notes are on the crystal's structure and ground state.", "Without spin–orbit coupling, the gap in r²SCAN+rVV10 of a halide of Tl or Pb is typically about 10% too narrow.", "With spin–orbit coupling a gap in r²SCAN+rVV10 is usually too narrow, so it needn't be nearer the real one than the gap without."], "values": {"sites": {"Rb1": {"Vzz_1e21_V_per_m2": -0.021, "asymmetry": 0.0, "isotope": "87Rb", "quadrupole_coupling_size_MHz": 0.067, "highest_NQR_line_MHz": 0.033}, "Rb2": {"Vzz_1e21_V_per_m2": 0.52, "asymmetry": 0.0, "isotope": "87Rb", "quadrupole_coupling_size_MHz": 1.66, "highest_NQR_line_MHz": 0.832}, "Pb": {"Vzz_1e21_V_per_m2": -3.71, "asymmetry": 0.0}, "Mg": {"Vzz_1e21_V_per_m2": 0.063, "asymmetry": 0.0, "isotope": "25Mg", "quadrupole_coupling_size_MHz": 0.304, "highest_NQR_line_MHz": 0.091}, "Cl1": {"Vzz_1e21_V_per_m2": 8.16, "asymmetry": 0.03, "Vzz_axis": "towards a neighbouring Mg", "isotope": "35Cl", "quadrupole_coupling_size_MHz": 16.1, "highest_NQR_line_MHz": 8.06}, "Cl2": {"Vzz_1e21_V_per_m2": 7.59, "asymmetry": 0.07, "Vzz_axis": "towards a neighbouring Mg", "isotope": "35Cl", "quadrupole_coupling_size_MHz": 15.0, "highest_NQR_line_MHz": 7.5}}}, "structure": {"cell": {"a": 7.27, "c": 9.103}, "sites": [["Rb", "1a", 0, 0, 0], ["Rb", "2d", "1/3", "2/3", 0.3195], ["Pb", "1b", 0, 0, 0.5], ["Mg", "2d", "1/3", "2/3", 0.8487], ["Cl", "3e", 0.5, 0, 0], ["Cl", "6i", 0.1755, 0.8245, 0.6882]], "relaxed_in": "r²SCAN+rVV10", "starting_structure": "a calculated one from the Alexandria database"}, "ground_state": {"method": "r²SCAN+rVV10", "program": "dft", "energy_above_hull_meV_per_atom": 37, "magnetic_order": "none"}, "notes_on_the_results": {"notes": ["By Löwdin's projections, Cl1's p orbital along the axis of Vzz holds 1.87 electrons, and the two across it 1.96 each on average; Cl2's p orbital along the axis of Vzz holds 1.80 electrons, and the two across it 1.95 each on average. These counts move charge from anions to cations, so they compare only between sites with like neighbours, and to about 0.03 electron. In our tests an imbalance of under 0.2 electron followed the gradient poorly."]}, "run_times": {"this_property": ["r²SCAN+rVV10 single point with electric field gradients (15 atoms, 100 k-points): 26 s on 4 vCPUs (Intel Xeon).", "r²SCAN+rVV10 single point (15 atoms, 100 k-points): 32 s on 4 vCPUs (Intel Xeon).", "Together these used 3.9 vCPU-minutes."]}}